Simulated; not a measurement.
{"formula": "BaZnO2", "space_group": "Pnma", "property": "elastic stiffness", "method": {"name": "r²SCAN, from the stresses under strains of about 1% with the atoms relaxed, at 0 K", "program": "dft", "known_error": "In our tests of r²SCAN on semiconductors and insulators without moments, the bulk modulus was typically 6% from the measured one (167 crystals), and the shear modulus 4%, mostly too high (57)."}, "notes": ["The constants are the independent ones, in Voigt's notation, with x along a and y in the plane of a and b.", "The first three moduli are a polycrystal's, as Hill's means of Reuss's and Voigt's bounds, and they give the sound speeds and the Debye temperature. The hydrostatic bulk modulus is a single crystal's, in the limit of zero pressure. The minimum conductivity is Cahill's estimate of what vibrations alone would carry in the same solid fully disordered, at high temperature, and isn't the crystal's.", "An elastically stable crystal can still have unstable vibrations.", "The remaining notes are on the crystal's structure and ground state.", "The gap in r²SCAN is typically 20 to 30% too narrow, by our tests."], "caution": "The crystal's structure or ground state is in some doubt; see the notes after the results.", "values": {"bulk_modulus_GPa": 79.0, "shear_modulus_GPa": 32.8, "young_modulus_GPa": 86.5, "poisson_ratio": 0.32, "elastically_stable": true, "elastic_constants_GPa": {"C11": 110, "C12": 54.4, "C13": 58.5, "C22": 159, "C23": 57.1, "C33": 110, "C44": 33.1, "C55": 32.3, "C66": 31.8}, "density_g_per_cm3": 5.97, "hydrostatic_bulk_modulus_GPa": 78.1, "bulk_modulus_bounds_GPa": [78.1, 79.9], "shear_modulus_bounds_GPa": [32.3, 33.4], "universal_anisotropy_index": 0.18, "bulk_over_shear_modulus": 2.4, "young_moduli_along_x_y_z_GPa": [74.5, 122, 73.0], "linear_compressibilities_along_x_y_z_per_TPa": [5.08, 2.78, 4.94], "longitudinal_sound_speed_km_per_s": 4.53, "transverse_sound_speed_km_per_s": 2.34, "mean_sound_speed_km_per_s": 2.62, "debye_temperature_K": 308, "minimum_lattice_thermal_conductivity_W_per_m_K": 0.8}, "structure": {"cell": {"a": 6.021, "b": 3.486, "c": 12.434}, "sites": [["Ba", "4c", 0.0722, 0.25, 0.1576], ["Zn", "4c", 0.3946, 0.25, 0.9286], ["O", "4c", 0.2012, 0.25, 0.5129], ["O", "4c", 0.2497, 0.25, 0.7954]], "relaxed_in": "r²SCAN", "starting_structure": "a calculated one from the Alexandria database"}, "ground_state": {"method": "r²SCAN", "program": "dft", "energy_above_hull_meV_per_atom": 42, "magnetic_order": "none"}, "notes_on_the_results": {"notes": ["The remaining notes are on the crystal's structure and ground state.", "The crystal lies 42 meV per atom above another structure of this formula, a measured one (COD 1540010) in space group P3_121."]}, "run_times": {"this_property": ["r²SCAN relaxation in a fixed cell for the elastic constants, 7 runs (16 atoms, 80 k-points): from 9 s (1 step) to 29 s (4 steps) on 16 vCPUs, summing to 2.0 min."]}}